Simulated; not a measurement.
{"material": "amorphous Hf₀.₆Zr₀.₄O₂ on SiGe₃", "family": "amorphous insulators on silicon, germanium and other cubic channels", "design": {"channel": "SiGe3", "host": "Hf", "guest": "Zr", "share": 0.4, "nitrogen": 0}, "what": "one cell of amorphous Hf₀.₆Zr₀.₄O₂", "formula": "Hf20Zr13O66", "method": "Quenched from the melt with the learned potential PET-MAD, which also gave the vibrations, and relaxed with its cell in r²SCAN (our DFT code). The gap with vibrations is from one snapshot, so its difference from the gap at rest is noisy. A gap is at Γ. It passes over one filled level for every 20 anions, and up to as many empty ones that are spread over fewer than ten atoms. The optical permittivity is from r²SCAN in VASP.", "check_against_measurements": {"summary": "This method failed its check, against internal photoemission from one group on 12 channels and photoemission from seven groups on silicon. Between channels, a change in the insulator's conduction edge over the channel's valence edge was 0.68 eV off (root mean square), where 0.5 was allowed and predicting no change gives 0.70. A change of insulator was 0.69 eV off for electrons, against 0.64, and 0.87 for holes, against 0.92. Without silica, both were about twice as far off as predicting no change. Against internal photoemission, the conduction edges of insulators other than silica lay 0.5 eV too low on silicon, on average, and 0.5 eV too high on germanium. Barriers for holes were 0.7 eV too high on average, and Al₂O₃'s and HfO₂'s on silicon 0.9 to 2.3 eV too high. Nine of the alloy channels weren't compared, SiGe among them. The channel's gap, which the barrier for electrons subtracts, is unchecked, as are the density, the permittivity and the bonds.", "properties": {}}, "caveats": ["By our own rule, a cell is partly crystallised if its cations' strongest Bragg peak is over half a perfect crystal's. Glassy ones have 0.15 to 0.4 of it, and some lie between.", "The hybrid's gaps of these glasses can miss those of real films by about 2 eV either way. Silica's is 9.9 eV against a measured 8.9 (Afanas'ev and Stesmans, 2000)."], "quench_ps": 14.1, "partly_crystallised": false, "density_g_cm3": 7.366, "optical_permittivity_zz": 4.207, "gap_ev": {"r2scan": 4.188, "hse06": 5.279, "dielectric_dependent_pbe0": 5.927, "dielectric_dependent_pbe0_with_vibrations": 5.631}, "cations": {"Hf": {"anions_around": 6.35, "median_bond_angstrom": 2.102}, "Zr": {"anions_around": 6.231, "median_bond_angstrom": 2.117}}, "largest_force_left_ev_angstrom": 0.032, "structure_from_learned_potential": {"lattice_angstrom": [[10.954, 0.0, 0.0], [0.0, 10.954, 0.0], [0.0, 0.0, 10.954]], "sites_fractional": [["Hf", 0.2337, 0.8888, 0.1411], ["Hf", 0.9257, 0.5782, 0.3875], ["Hf", 0.5723, 0.3754, 0.0779], ["Zr", 0.761, 0.5731, 0.9645], ["Zr", 0.1266, 0.1784, 0.1458], ["O", 0.84, 0.0369, 0.095], ["O", 0.6841, 0.2344, 0.1468], ["Hf", 0.8506, 0.8823, 0.2115], ["O", 0.2518, 0.0735, 0.5049], ["O", 0.1043, 0.1842, 0.6884], ["O", 0.0334, 0.7344, 0.7946], ["O", 0.0685, 0.5364, 0.2722], ["O", 0.2134, 0.7191, 0.2154], ["Hf", 0.5424, 0.8857, 0.21], ["O", 0.9521, 0.241, 0.2007], ["O", 0.4162, 0.8086, 0.0894], ["O", 0.5162, 0.7292, 0.3166], ["O", 0.3613, 0.6752, 0.864], ["Zr", 0.3659, 0.8012, 0.7186], ["O", 0.5379, 0.4725, 0.9159], ["O", 0.2543, 0.4376, 0.8498], ["O", 0.5965, 0.9604, 0.5217], ["Hf", 0.4721, 0.6502, 0.0053], ["O", 0.145, 0.8073, 0.447], ["Zr", 0.3036, 0.7257, 0.3822], ["O", 0.3064, 0.5484, 0.3655], ["Zr", 0.5914, 0.0877, 0.6778], ["Hf", 0.0744, 0.7708, 0.6153], ["O", 0.2033, 0.8963, 0.6752], ["O", 0.7031, 0.8777, 0.3385], ["O", 0.9103, 0.6597, 0.0119], ["O", 0.9669, 0.6299, 0.564], ["O", 0.6915, 0.3552, 0.4145], ["O", 0.5266, 0.3737, 0.2584], ["O", 0.7658, 0.3892, 0.9921], ["Zr", 0.2472, 0.4837, 0.2067], ["Zr", 0.0852, 0.0222, 0.4345], ["O", 0.3495, 0.9514, 0.8452], ["O", 0.7113, 0.4023, 0.6666], ["O", 0.9133, 0.7147, 0.2581], ["Hf", 0.7073, 0.7714, 0.7593], ["O", 0.3963, 0.5195, 0.1054], ["O", 0.0456, 0.0119, 0.8436], ["O", 0.257, 0.0586, 0.0588], ["Hf", 0.0062, 0.858, 0.9229], ["Hf", 0.174, 0.6117, 0.8607], ["Zr", 0.9294, 0.1109, 0.7324], ["O", 0.0382, 0.2433, 0.983], ["Hf", 0.0485, 0.667, 0.1348], ["O", 0.5484, 0.5522, 0.4796], ["O", 0.1657, 0.7695, 0.9839], ["Hf", 0.4077, 0.0903, 0.953], ["O", 0.531, 0.1997, 0.5038], ["O", 0.9226, 0.4146, 0.4957], ["O", 0.7738, 0.0975, 0.6279], ["O", 0.2274, 0.3027, 0.2108], ["O", 0.0416, 0.4895, 0.7891], ["Zr", 0.6039, 0.748, 0.4878], ["Zr", 0.8859, 0.4664, 0.6741], ["O", 0.7632, 0.8128, 0.5875], ["O", 0.8273, 0.4613, 0.2755], ["O", 0.8268, 0.863, 0.8788], ["O", 0.4186, 0.0265, 0.6465], ["O", 0.6366, 0.5603, 0.1218], ["O", 0.2286, 0.6731, 0.6754], ["Hf", 0.7915, 0.9729, 0.4859], ["Zr", 0.1087, 0.3159, 0.826], ["Hf", 0.8753, 0.2869, 0.3679], ["O", 0.0239, 0.8682, 0.1159], ["O", 0.6269, 0.9472, 0.7967], ["O", 0.748, 0.6386, 0.4182], ["O", 0.9255, 0.2976, 0.7536], ["O", 0.7946, 0.6038, 0.7804], ["O", 0.8023, 0.1277, 0.8869], ["O", 0.4005, 0.8194, 0.5172], ["O", 0.4398, 0.267, 0.0203], ["O", 0.6295, 0.7046, 0.9214], ["O", 0.0042, 0.1794, 0.4408], ["Hf", 0.6017, 0.2106, 0.3237], ["Hf", 0.5723, 0.3912, 0.5608], ["Hf", 0.2464, 0.0657, 0.7082], ["Zr", 0.6498, 0.5217, 0.3121], ["O", 0.9737, 0.9596, 0.5914], ["O", 0.346, 0.9026, 0.2975], ["O", 0.5453, 0.017, 0.0483], ["O", 0.5213, 0.1812, 0.8181], ["O", 0.1461, 0.5383, 0.0414], ["O", 0.5126, 0.0521, 0.2991], ["Hf", 0.4178, 0.0038, 0.4579], ["Hf", 0.7095, 0.9804, 0.9677], ["O", 0.5464, 0.7352, 0.6741], ["Hf", 0.8461, 0.2265, 0.0437], ["O", 0.7622, 0.1362, 0.3755], ["Zr", 0.4169, 0.3534, 0.8371], ["O", 0.4278, 0.3746, 0.6635], ["O", 0.28, 0.2002, 0.8416], ["O", 0.9254, 0.9503, 0.3601], ["O", 0.6958, 0.848, 0.1079], ["O", 0.1398, 0.0265, 0.2539]]}, "structure_after_r2scan": {"lattice_angstrom": [[10.963, 0.181, 0.087], [0.181, 10.749, 0.103], [0.087, 0.103, 11.123]], "sites_fractional": [["Hf", 0.2326, 0.8861, 0.1428], ["Hf", 0.9273, 0.5766, 0.3898], ["Hf", 0.567, 0.3758, 0.0786], ["Zr", 0.766, 0.5783, 0.9708], ["Zr", 0.1246, 0.179, 0.1474], ["O", 0.8422, 0.0321, 0.087], ["O", 0.6824, 0.2321, 0.1488], ["Hf", 0.8503, 0.8852, 0.2158], ["O", 0.2498, 0.0755, 0.5011], ["O", 0.0992, 0.1856, 0.6878], ["O", 0.0373, 0.7395, 0.7973], ["O", 0.0729, 0.5322, 0.2775], ["O", 0.2169, 0.7129, 0.2179], ["Hf", 0.5418, 0.888, 0.207], ["O", 0.948, 0.2373, 0.2008], ["O", 0.4154, 0.8102, 0.0901], ["O", 0.5281, 0.7248, 0.3104], ["O", 0.3602, 0.6755, 0.8654], ["Zr", 0.366, 0.7968, 0.716], ["O", 0.5372, 0.4735, 0.916], ["O", 0.2521, 0.4341, 0.8548], ["O", 0.5964, 0.9612, 0.5208], ["Hf", 0.472, 0.6516, 0.003], ["O", 0.1516, 0.8013, 0.4507], ["Zr", 0.3103, 0.7202, 0.3816], ["O", 0.3125, 0.5403, 0.3653], ["Zr", 0.586, 0.0882, 0.6711], ["Hf", 0.0765, 0.7681, 0.6188], ["O", 0.2038, 0.8965, 0.6706], ["O", 0.7051, 0.8805, 0.341], ["O", 0.9157, 0.6638, 0.0136], ["O", 0.9699, 0.6295, 0.5633], ["O", 0.6895, 0.3602, 0.4109], ["O", 0.526, 0.3793, 0.259], ["O", 0.7664, 0.3917, 0.9948], ["Zr", 0.2526, 0.4798, 0.2102], ["Zr", 0.0864, 0.0162, 0.4352], ["O", 0.3478, 0.9488, 0.8399], ["O", 0.713, 0.4152, 0.6588], ["O", 0.9105, 0.7123, 0.2566], ["Hf", 0.7057, 0.7723, 0.7583], ["O", 0.3985, 0.5167, 0.1032], ["O", 0.038, 0.0118, 0.8437], ["O", 0.2536, 0.057, 0.0557], ["Hf", 0.0011, 0.8571, 0.9288], ["Hf", 0.1747, 0.6108, 0.8648], ["Zr", 0.9233, 0.1142, 0.7343], ["O", 0.0358, 0.243, 0.985], ["Hf", 0.051, 0.664, 0.1382], ["O", 0.544, 0.5611, 0.4765], ["O", 0.1641, 0.7654, 0.9873], ["Hf", 0.4022, 0.0871, 0.9473], ["O", 0.5317, 0.207, 0.5059], ["O", 0.9198, 0.4123, 0.4948], ["O", 0.7717, 0.0975, 0.6277], ["O", 0.2283, 0.2969, 0.2128], ["O", 0.0433, 0.4921, 0.7877], ["Zr", 0.608, 0.7505, 0.4884], ["Zr", 0.8874, 0.4713, 0.6732], ["O", 0.7643, 0.8095, 0.5881], ["O", 0.8293, 0.4655, 0.274], ["O", 0.8252, 0.8617, 0.8751], ["O", 0.4163, 0.0236, 0.6411], ["O", 0.6341, 0.5633, 0.1189], ["O", 0.232, 0.6683, 0.6794], ["Hf", 0.7942, 0.9721, 0.487], ["Zr", 0.107, 0.3146, 0.8279], ["Hf", 0.8721, 0.2886, 0.3667], ["O", 0.026, 0.8685, 0.1199], ["O", 0.6256, 0.9495, 0.7966], ["O", 0.7488, 0.6361, 0.4213], ["O", 0.9213, 0.3019, 0.7591], ["O", 0.7989, 0.6043, 0.7878], ["O", 0.7967, 0.1318, 0.8876], ["O", 0.405, 0.8157, 0.5127], ["O", 0.4419, 0.2645, 0.0155], ["O", 0.6289, 0.7097, 0.9225], ["O", 0.9999, 0.1752, 0.4408], ["Hf", 0.6003, 0.2137, 0.3268], ["Hf", 0.5737, 0.3991, 0.5595], ["Hf", 0.245, 0.0666, 0.7047], ["Zr", 0.6481, 0.531, 0.3082], ["O", 0.9748, 0.953, 0.5905], ["O", 0.3486, 0.9, 0.2963], ["O", 0.5413, 0.0153, 0.0447], ["O", 0.5139, 0.1801, 0.8109], ["O", 0.1477, 0.5313, 0.0469], ["O", 0.5112, 0.0553, 0.3], ["Hf", 0.415, 0.0021, 0.4555], ["Hf", 0.7079, 0.9801, 0.9652], ["O", 0.549, 0.7342, 0.6746], ["Hf", 0.8457, 0.2253, 0.0444], ["O", 0.7619, 0.1365, 0.3764], ["Zr", 0.4197, 0.3573, 0.8369], ["O", 0.4321, 0.3905, 0.6666], ["O", 0.2771, 0.1992, 0.837], ["O", 0.9286, 0.9453, 0.362], ["O", 0.6986, 0.8486, 0.1111], ["O", 0.1408, 0.024, 0.2552]]}, "run_times": ["r²SCAN and HSE06 on the channel's crystal in our DFT code (8 atoms): 227 s on 16 vCPUs (AMD EPYC).", "melt, quench and vibrations of the glass with PET-MAD, 6 runs (99 atoms): 1,323 to 3,395 s each on 4 vCPUs (AMD EPYC, Intel Xeon).", "r²SCAN relaxation of the glass in our DFT code, 6 runs (99 atoms): 97 to 280 s each on 16 vCPUs (AMD EPYC, Intel Xeon).", "levels of the glass in our DFT code, once with HSE06 and twice with dielectric-dependent PBE0, 6 runs (99 atoms): 339 to 911 s each on 16 vCPUs (AMD EPYC, Intel Xeon).", "melt and quench of the insulator on the channel with PET-MAD, 10 runs (224 atoms): 622 to 1,335 s each on 16 vCPUs (AMD EPYC, Intel Xeon).", "r²SCAN relaxation of the stack in our DFT code, 10 runs (224 atoms): 238 to 698 s each on 16 vCPUs (AMD EPYC, Intel Xeon)."]}